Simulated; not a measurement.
{"formula": "SrSn(SO4)2", "space_group": "P-3", "property": "orbital make-up of the electronic states", "method": {"name": "r²SCAN, with Löwdin's projections of the states", "program": "our DFT code", "known_error": "In our tests on 61 crystals, our DFT code and VASP agreed within 0.05 eV on a centre and 1 point on a share nine times in ten, but another choice of orbitals often changes a share by 10 to 60% of itself, and typically moves a centre by 0.1 eV, or by 0.3 for an early metal's d and 0.7 for a metal's p."}, "notes": ["Our DFT code projects the states on free atoms' orbitals, made orthogonal by Löwdin's method, and our own script averages over energy, so counts and shares are approximate.", "A shell's centre is the mean energy of the middle 80% of its filled states, over all its element's atoms, and its marks are the means around their 10% and 90% points. Its count includes its share of the bonds, so a formally empty shell has one too.", "What a shell has below the lowest energy that is counted, as in the 2s bands of N, O and F, is left out, so its count can be short.", "Energies are from the valence-band top, and states are counted down to −12 eV, or −17 for Sn 5s. A shell may have gaps between its marks, so its centre is a mean and needn't be a level. Weight in a distant band can pull a mark far out, and the centre too.", "The shares of the highest filled and the lowest empty state are means over any states that are degenerate with them. Those within 0.3 eV can differ, since a flatter band nearby can outweigh that state.", "The rest of the states lies in shells that aren't named, such as most elements' outer s, or in no orbital, as between the atoms. Most metals' empty p shells aren't projected on, so their neighbours' counts and shares take in part of that weight.", "The empty d shell of Sr is projected on for the shares, and not for the counts.", "The d shell of Sr is wide enough to take in part of the neighbours' states, so its weight in the filled states can be too high.", "These states are calculated without spin–orbit coupling, which would split Sn 5p.", "The remaining notes are on the crystal's structure and ground state.", "The gap in r²SCAN is typically 20 to 30% too narrow, by our tests."], "values": {"filled_shells": {"Sn 5s": {"electrons_per_atom": 1.9, "centre_eV": -3.24, "lower_mark_eV": -8.9, "upper_mark_eV": -0.1}, "Sn 5p": {"electrons_per_atom": 0.8, "centre_eV": -5.52, "lower_mark_eV": -9.6, "upper_mark_eV": -1.8}, "S 3p": {"electrons_per_atom": 1.2, "centre_eV": -6.69, "lower_mark_eV": -7.7, "upper_mark_eV": -4.3}, "O 2p": {"electrons_per_atom": 4.9, "centre_eV": -3.5, "lower_mark_eV": -7.5, "upper_mark_eV": -1.2}}, "shares_within_0.3_eV_of_the_valence_band_top_percent": {"O 2p": 60, "Sn 5s": 33, "Sr 4d": 1, "S 3p": 1, "the rest": 5}, "shares_within_0.3_eV_of_the_conduction_band_bottom_percent": {"Sn 5p": 79, "O 2p": 9, "Sr 4d": 2, "S 3p": 1, "the rest": 9}, "shares_of_the_highest_filled_state_percent": {"O 2p": 63, "Sn 5s": 31, "S 3p": 1, "the rest": 4}, "shares_of_the_lowest_empty_state_percent": {"Sn 5p": 81, "O 2p": 9, "S 3p": 1, "the rest": 9}}, "structure": {"cell": {"a": 5.243, "c": 7.817}, "sites": [["Sr", "1a", 0, 0, 0], ["Sn", "1b", 0, 0, 0.5], ["S", "2d", "1/3", "2/3", 0.2033], ["O", "2d", "1/3", "2/3", 0.0151], ["O", "6g", 0.1398, 0.3615, 0.2661]], "relaxed_in": "r²SCAN", "starting_structure": "a calculated one from the Alexandria database"}, "ground_state": {"method": "r²SCAN", "program": "our DFT code", "energy_above_hull_meV_per_atom": 105, "magnetic_order": "none"}, "run_times": {"this_property": ["Our DFT code, r²SCAN single point with density of states, 2 runs (12 atoms, 144 k-points, 1,008-point k-mesh for the density of states): 12 to 13 s each on 16 vCPUs (AMD EPYC).", "Of these, the runs added for the analysis of the shells (methods run: r²SCAN) used 3.5 vCPU-minutes.", "Of these, the runs added for the analysis of the band edges (methods run: r²SCAN) used 3.2 vCPU-minutes.", "A calculation may also rest on runs that weren't added for it."]}}